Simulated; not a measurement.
{"material": "amorphous HfMgO₃ on 4H-SiC", "family": "amorphous insulators on GaN and silicon carbide", "design": {"channel": "4H-SiC", "host": "Hf", "guest": "Mg", "share": 0.5, "nitrogen": 0}, "what": "one cell of amorphous HfMgO₃", "formula": "Hf22Mg22O66", "method": "Quenched from the melt with the learned potential PET-MAD, which also gave the vibrations, and relaxed with its cell in r²SCAN (our DFT code). The gap with vibrations is from one snapshot, so its difference from the gap at rest is noisy. A gap is at Γ. It passes over one filled level for every 20 anions, and up to as many empty ones that are spread over fewer than ten atoms. The optical permittivity is from r²SCAN in VASP.", "check_against_measurements": {"summary": "Barriers for holes were compared with 18 photoemission values from three groups, mostly of simple oxides on GaN. A change of insulator within one group's values was 0.63 eV off, against 1.03 eV for predicting no change, but among the metal oxides alone it was hardly better than predicting no change. Barriers for electrons failed the same check (1.6 eV off, no better than no change), and oxynitrides, the interface's own dipole and the other properties are unchecked.", "properties": {"barrier for holes": {"bar": "missed, with an error in a change of 0.63 eV, where 0.5 was allowed and predicting no change gives 1.03", "least_change_taken_as_resolved": "0.65 eV"}}, "failed": {"barrier for electrons": "an error in a change of 1.63 eV, against a bar of 0.50 and 1.60 for predicting no change"}}, "known_limit": "Against 12 measured cases on GaN and SiC, ten of this method's conduction edges were within about 0.8 eV, as often high as low. MgO's was about 3 eV too low, and that of an oxide of Al and Ti 1.5 eV too high. So a change in the barrier for electrons between insulators was no better than predicting none.", "caveats": ["By our own rule, a cell is partly crystallised if its cations' strongest Bragg peak is over half a perfect crystal's. Glassy ones have 0.15 to 0.4 of it, and some lie between.", "The hybrid's gaps of these glasses can miss those of real films by about 2 eV either way. Silica's is 9.9 eV against a measured 8.9 (Afanas'ev and Stesmans, 2000), and MgO's barriers on GaN are 2.3 eV for holes and 0.1 for electrons, against a measured 1.2 and 2.8 (Supardan and colleagues, 2019)."], "quench_ps": 13.8, "partly_crystallised": false, "density_g_cm3": 6.685, "optical_permittivity_zz": 3.575, "gap_ev": {"r2scan": 4.525, "hse06": 5.537, "dielectric_dependent_pbe0": 6.562, "dielectric_dependent_pbe0_with_vibrations": 6.105}, "cations": {"Hf": {"anions_around": 6.227, "median_bond_angstrom": 2.103}, "Mg": {"anions_around": 4.682, "median_bond_angstrom": 2.029}}, "largest_force_left_ev_angstrom": 0.035, "structure_from_learned_potential": {"lattice_angstrom": [[11.116, 0.0, 0.0], [0.0, 11.116, 0.0], [0.0, 0.0, 11.116]], "sites_fractional": [["O", 0.9554, 0.6067, 0.4883], ["Hf", 0.0763, 0.9911, 0.2332], ["O", 0.5994, 0.2269, 0.8146], ["O", 0.8006, 0.7986, 0.139], ["Hf", 0.4609, 0.2172, 0.6921], ["O", 0.0993, 0.635, 0.0749], ["Hf", 0.932, 0.7263, 0.0325], ["O", 0.4558, 0.1633, 0.5227], ["O", 0.3605, 0.3732, 0.0022], ["Mg", 0.7673, 0.146, 0.1148], ["O", 0.1054, 0.77, 0.6058], ["Mg", 0.812, 0.9128, 0.2811], ["O", 0.3027, 0.2742, 0.2062], ["Mg", 0.6874, 0.8529, 0.0135], ["O", 0.4239, 0.0548, 0.3155], ["O", 0.1147, 0.1957, 0.9593], ["O", 0.9763, 0.8866, 0.3374], ["Mg", 0.7199, 0.6568, 0.2539], ["Hf", 0.7266, 0.4287, 0.0531], ["O", 0.9094, 0.1137, 0.8608], ["O", 0.3292, 0.5455, 0.2152], ["Hf", 0.114, 0.1015, 0.5058], ["Hf", 0.9061, 0.1319, 0.6778], ["O", 0.3265, 0.3498, 0.6926], ["Mg", 0.3768, 0.2296, 0.3666], ["O", 0.5567, 0.7442, 0.0124], ["O", 0.2187, 0.2391, 0.4459], ["O", 0.0779, 0.7104, 0.8621], ["Hf", 0.3537, 0.6238, 0.3804], ["Mg", 0.1874, 0.3491, 0.5749], ["O", 0.5691, 0.9563, 0.4824], ["O", 0.0146, 0.9848, 0.638], ["Mg", 0.1122, 0.5499, 0.796], ["O", 0.5583, 0.3762, 0.6437], ["O", 0.5296, 0.3078, 0.3343], ["Mg", 0.9429, 0.457, 0.2328], ["O", 0.9057, 0.8821, 0.9096], ["Mg", 0.5664, 0.7817, 0.4414], ["O", 0.1813, 0.6801, 0.3886], ["Hf", 0.7944, 0.6898, 0.5192], ["O", 0.4996, 0.6109, 0.7736], ["Hf", 0.1312, 0.6026, 0.5464], ["Mg", 0.7706, 0.9917, 0.8512], ["O", 0.271, 0.4898, 0.4866], ["O", 0.4872, 0.5586, 0.4902], ["O", 0.8594, 0.748, 0.6884], ["O", 0.8281, 0.5563, 0.1491], ["Mg", 0.6241, 0.9276, 0.6525], ["Hf", 0.3024, 0.9957, 0.776], ["O", 0.9345, 0.0568, 0.1279], ["O", 0.2511, 0.5921, 0.6937], ["O", 0.2572, 0.013, 0.6037], ["O", 0.7463, 0.0884, 0.2916], ["Hf", 0.4085, 0.5137, 0.6453], ["Mg", 0.1806, 0.2785, 0.8071], ["O", 0.7577, 0.0368, 0.6835], ["O", 0.8507, 0.3069, 0.172], ["O", 0.6288, 0.2767, 0.0789], ["O", 0.7405, 0.7854, 0.3799], ["O", 0.0497, 0.1508, 0.3118], ["O", 0.9321, 0.1402, 0.4962], ["O", 0.3278, 0.6208, 0.9809], ["Mg", 0.995, 0.3271, 0.9978], ["Hf", 0.8833, 0.4327, 0.5306], ["O", 0.3273, 0.8117, 0.1304], ["O", 0.5274, 0.6905, 0.2871], ["Hf", 0.2093, 0.7791, 0.9849], ["Mg", 0.5701, 0.1484, 0.9699], ["Hf", 0.7129, 0.365, 0.7698], ["O", 0.2059, 0.047, 0.1152], ["O", 0.1382, 0.9415, 0.8564], ["O", 0.9857, 0.3763, 0.3851], ["O", 0.0674, 0.8643, 0.0775], ["O", 0.8518, 0.3071, 0.67], ["O", 0.0856, 0.3935, 0.1504], ["Hf", 0.0234, 0.0299, 0.971], ["Mg", 0.3676, 0.9801, 0.1671], ["Hf", 0.7082, 0.6621, 0.7796], ["Mg", 0.1433, 0.3009, 0.2933], ["O", 0.8222, 0.6522, 0.9167], ["O", 0.1288, 0.4249, 0.9104], ["O", 0.6923, 0.0286, 0.0035], ["Mg", 0.5906, 0.1233, 0.3844], ["O", 0.6492, 0.4891, 0.8863], ["O", 0.3218, 0.1657, 0.8334], ["O", 0.769, 0.5258, 0.6645], ["O", 0.3862, 0.7952, 0.4539], ["O", 0.4726, 0.0155, 0.717], ["Hf", 0.2147, 0.4914, 0.0677], ["Hf", 0.2882, 0.1988, 0.0409], ["Hf", 0.0065, 0.8361, 0.7426], ["Mg", 0.1056, 0.8292, 0.4387], ["O", 0.7439, 0.5415, 0.4238], ["O", 0.5561, 0.5099, 0.102], ["O", 0.6536, 0.8381, 0.8233], ["O", 0.0533, 0.4592, 0.6354], ["O", 0.4269, 0.0914, 0.0442], ["O", 0.6423, 0.7435, 0.6046], ["Hf", 0.8699, 0.2168, 0.3429], ["Hf", 0.3885, 0.9763, 0.4741], ["O", 0.1958, 0.9733, 0.3866], ["O", 0.1013, 0.2101, 0.6607], ["Hf", 0.4497, 0.6714, 0.1275], ["Mg", 0.4813, 0.3559, 0.1695], ["Mg", 0.6089, 0.4165, 0.4517], ["Mg", 0.4869, 0.7702, 0.8537], ["O", 0.3381, 0.8449, 0.8677], ["Mg", 0.4739, 0.502, 0.9299], ["O", 0.7623, 0.3109, 0.4488], ["O", 0.8328, 0.3589, 0.9228]]}, "structure_after_r2scan": {"lattice_angstrom": [[11.048, -0.258, -0.087], [-0.258, 11.079, -0.166], [-0.087, -0.166, 11.206]], "sites_fractional": [["O", 0.9629, 0.6158, 0.4917], ["Hf", 0.069, 0.9865, 0.2369], ["O", 0.6047, 0.2148, 0.808], ["O", 0.8058, 0.7999, 0.1252], ["Hf", 0.4626, 0.2185, 0.6921], ["O", 0.1051, 0.6293, 0.0666], ["Hf", 0.9292, 0.705, 0.0334], ["O", 0.4575, 0.1644, 0.5246], ["O", 0.3536, 0.3669, 0.0046], ["Mg", 0.7599, 0.1435, 0.1238], ["O", 0.1181, 0.7803, 0.6113], ["Mg", 0.8062, 0.9118, 0.2699], ["O", 0.305, 0.2699, 0.2155], ["Mg", 0.7058, 0.8492, 0.9904], ["O", 0.4203, 0.0467, 0.3241], ["O", 0.13, 0.1895, 0.9598], ["O", 0.9661, 0.8776, 0.3408], ["Mg", 0.7065, 0.6632, 0.2066], ["Hf", 0.7187, 0.4201, 0.0623], ["O", 0.9179, 0.1424, 0.8741], ["O", 0.3307, 0.5382, 0.211], ["Hf", 0.1147, 0.1008, 0.5096], ["Hf", 0.915, 0.1448, 0.6846], ["O", 0.3331, 0.3568, 0.7045], ["Mg", 0.3759, 0.221, 0.3713], ["O", 0.561, 0.7512, 0.0208], ["O", 0.2192, 0.2422, 0.4531], ["O", 0.0628, 0.7046, 0.8597], ["Hf", 0.3549, 0.6249, 0.3787], ["Mg", 0.1861, 0.3542, 0.5836], ["O", 0.5775, 0.9621, 0.4783], ["O", 0.015, 0.9919, 0.646], ["Mg", 0.1154, 0.5469, 0.7958], ["O", 0.5572, 0.3789, 0.6461], ["O", 0.5311, 0.3023, 0.3393], ["Mg", 0.9461, 0.452, 0.2314], ["O", 0.9017, 0.9054, 0.8872], ["Mg", 0.5679, 0.789, 0.433], ["O", 0.1823, 0.6764, 0.3891], ["Hf", 0.8038, 0.6999, 0.4909], ["O", 0.5153, 0.6128, 0.7677], ["Hf", 0.1403, 0.6104, 0.5528], ["Mg", 0.768, 0.0184, 0.8507], ["O", 0.2716, 0.4922, 0.4924], ["O", 0.4914, 0.5548, 0.4809], ["O", 0.8627, 0.7539, 0.6694], ["O", 0.8486, 0.5629, 0.1384], ["Mg", 0.6288, 0.932, 0.6464], ["Hf", 0.3052, 0.9867, 0.7725], ["O", 0.9318, 0.05, 0.1279], ["O", 0.2611, 0.5942, 0.699], ["O", 0.2533, 0.0184, 0.6057], ["O", 0.7451, 0.0842, 0.2929], ["Hf", 0.4153, 0.5164, 0.6378], ["Mg", 0.2028, 0.2758, 0.8148], ["O", 0.7634, 0.0467, 0.6841], ["O", 0.8358, 0.308, 0.186], ["O", 0.6154, 0.2717, 0.0854], ["O", 0.7292, 0.7733, 0.351], ["O", 0.0454, 0.1468, 0.3162], ["O", 0.9354, 0.1463, 0.5042], ["O", 0.3312, 0.611, 0.9734], ["Mg", 0.9894, 0.3063, 0.9603], ["Hf", 0.8818, 0.4387, 0.5407], ["O", 0.3203, 0.8082, 0.1223], ["O", 0.497, 0.7139, 0.2854], ["Hf", 0.2031, 0.7791, 0.9786], ["Mg", 0.5636, 0.1437, 0.9672], ["Hf", 0.7124, 0.3711, 0.7787], ["O", 0.2004, 0.0403, 0.1237], ["O", 0.1434, 0.9383, 0.8648], ["O", 0.984, 0.3801, 0.3894], ["O", 0.057, 0.8555, 0.0721], ["O", 0.8546, 0.3136, 0.6797], ["O", 0.0868, 0.3855, 0.1531], ["Hf", 0.022, 0.0275, 0.9736], ["Mg", 0.366, 0.9747, 0.1721], ["Hf", 0.7107, 0.6808, 0.7536], ["Mg", 0.1442, 0.3008, 0.2995], ["O", 0.8014, 0.6741, 0.9095], ["O", 0.1261, 0.4183, 0.9034], ["O", 0.6895, 0.0307, 0.0015], ["Mg", 0.5921, 0.1238, 0.3865], ["O", 0.6212, 0.4564, 0.909], ["O", 0.3379, 0.1578, 0.8294], ["O", 0.7677, 0.5215, 0.6801], ["O", 0.3877, 0.7914, 0.476], ["O", 0.4671, 0.0, 0.6939], ["Hf", 0.2086, 0.4837, 0.0653], ["Hf", 0.2912, 0.1913, 0.053], ["Hf", 0.0069, 0.8418, 0.7412], ["Mg", 0.1011, 0.8224, 0.4371], ["O", 0.7503, 0.5349, 0.4415], ["O", 0.5849, 0.5262, 0.1427], ["O", 0.6477, 0.8472, 0.8122], ["O", 0.0541, 0.4676, 0.6361], ["O", 0.4222, 0.0802, 0.0452], ["O", 0.6544, 0.7484, 0.5841], ["Hf", 0.8694, 0.2189, 0.3528], ["Hf", 0.3928, 0.9745, 0.4872], ["O", 0.1888, 0.9709, 0.3898], ["O", 0.1071, 0.217, 0.6696], ["Hf", 0.4418, 0.674, 0.1214], ["Mg", 0.481, 0.3666, 0.1862], ["Mg", 0.6105, 0.4127, 0.4574], ["Mg", 0.4888, 0.7668, 0.8595], ["O", 0.3381, 0.837, 0.8635], ["Mg", 0.4511, 0.4887, 0.9088], ["O", 0.7605, 0.3052, 0.4602], ["O", 0.8301, 0.3722, 0.928]]}, "run_times": ["r²SCAN and HSE06 on the channel's crystal in our DFT code (8 atoms): 8 s on 16 vCPUs (Intel Xeon).", "melt, quench and vibrations of the glass with PET-MAD, 6 runs (110 atoms): 1,648 to 2,528 s each on 4 vCPUs (AMD EPYC).", "r²SCAN relaxation of the glass in our DFT code, 6 runs (110 atoms): 123 to 495 s each on 16 vCPUs (AMD EPYC, Intel Xeon).", "levels of the glass in our DFT code, once with HSE06 and twice with dielectric-dependent PBE0, 6 runs (110 atoms): 381 to 506 s each on 16 vCPUs (AMD EPYC).", "melt and quench of the insulator on the channel with PET-MAD, 10 runs (285 atoms): 693 to 1,690 s each on 16 vCPUs (AMD EPYC, Intel Xeon).", "r²SCAN relaxation of the stack in our DFT code, 10 runs (381 atoms): 191 to 573 s each on 16 vCPUs (AMD EPYC, Intel Xeon)."]}